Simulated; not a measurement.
{"step": "RuO(dmpd)* → Ru(dmpd)* + O*", "abbreviations": {"dmpd": "2,4-dimethylpentadienyl, C7H11"}, "face": "Ru(0001)", "about": "Part of a network of reactions for the thermal atomic layer deposition of Ru on itself. The slab was cut from the crystal at rev-vdW-DF2's lattice (a = 2.711, c = 4.276 Å), and is 6.4 Å thick, with its lowest 50% of atoms held. In rev-vdW-DF2's tests of this slab with Cl, CO and an adatom, a finer k-mesh than the energies' moved an energy of adsorption by up to 0.01 eV (0.5%), a wider cell (where the site was the same) by 0.01 eV (0.6%), and more held layers by 0.07 eV (3.3%), where the percentages are of those energies' mean size.", "method": "Plane-wave PAW DFT in our DFT code. rev-vdW-DF2 made the structures and vibrations, from starts that learned potentials proposed, and r²SCAN+rVV10, optB88-vdW and RPBE are single points on those structures. optB88-vdW is close kin to rev-vdW-DF2, so their agreement shows little, and RPBE has no dispersion, so it binds large fragments too weakly. A star marks what is adsorbed. Each fragment is alone in its cell on a clean face, where a film that grows is crowded and rough. Energies are electronic, with no zero-point energy unless they say so. The slab is Ru64, with its lowest 32 atoms held, in a cell of 1.02 nm² by 25 Å, with a dipole correction. Its k-mesh is 2×2 shifted for structures and 3×3 shifted for energies, which are extrapolated from a Gaussian smearing of 0.2 eV. Each energy had a search for lower electronic states. rev-vdW-DF2's also tested for a magnet, and the other methods have spin only where it found one. Wavenumbers are with the slab held still, so by the reduced mass the stretch of a bond to one of its atoms is too low, by up to about half where that atom is much the lighter. Reactants and products are each at their lowest found, and apart, from runs that aren't among those timed here. Atoms count as bonded within 1.22 times the sum of their covalent radii plus 0.1 Å, and hollows of different stacking aren't told apart.", "search": "The learned potential PET-MAD began 18 scans and 40 guesses with the bonds half made, and refined the lowest, which it also tried at 24 other places. Another learned potential climbed from 32 copies of the lowest tops. A second search began from a low pose of RuO(dmpd)* that DFT had relaxed, and DFT also tried pulling that apart. DFT tried 3 of the lowest paths, and a lower one may exist. Moves between sites and conformers are taken to be faster than the step. One calculator jumped between all these structures, which is the likely cause of any warning on its trajectory's energy.", "known_errors": ["Against 15 barriers of small molecules on Ru, Rh, Ir and NiAl, derived from measurements (three are those of functionals that match molecular beams, one of them RPBE), the mean absolute error was 0.41 eV (46% of the mean size) in rev-vdW-DF2, 0.50 (55%) in r²SCAN+rVV10, 0.35 (39%) in optB88-vdW and 0.16 (18%) in RPBE. On average rev-vdW-DF2 put the 7 from the gas 0.56 eV (77%) too low, the 5 splittings on the surface 0.29 eV (31%) too low and the 3 recombinations 0.28 eV (22%) too high. In rev-vdW-DF2, 29 differences between them of over 0.2 eV (0.87 on average) were 58% off, and 86% had the right sign. So rev-vdW-DF2 missed our pass mark (0.2 eV and 25%, with differences under 50% off and 85% right in sign). RPBE met it. Trends between faces are barely tested. No measured case had a halogen, a precursor or a large ligand, or was on Mo or a silicide.", "In all 26 whole reactions that were checked against tabulated enthalpies (of metal halides, carbonyls and RuO₄), all four methods put the way from the gaseous precursor to the film too far uphill, by a mean 1.6 to 1.9 eV a molecule (47% to 57% of the mean size). Their spread doesn't show this error, and how it's shared among the steps is unknown.", "A random 162 steps were searched again on PET-MAD alone, about three times as hard and from another seed. In rev-vdW-DF2 its top was over 0.1 eV lower (about 14% of a typical barrier) in 24, and that much higher in 11. Only 10 of the lower ones were converged saddles that lead to the products, and those were at most 0.5 eV lower.", "As a test of the program alone, VASP made r²SCAN+rVV10 single points on the same structures for 1099 steps of smaller fragments without spin. Its barriers differed from our DFT code's by a mean 0.004 eV (0.6% of their mean size), and by at most 0.03."], "outcome": "The top is a saddle that was converged on DFT's forces, with a negative curvature along its mode. DFT relaxations from its two sides gave the structures before and after it. Those could stop at 0.05 eV/Å, so either may be a shelf and no true minimum.", "top_above_the_reactants_eV": {"rev-vdW-DF2": 0.36, "r²SCAN+rVV10": 0.43, "optB88-vdW": 0.3, "RPBE": 0.1, "range": "0.33 eV, 111% of their mean size (0.13 eV without RPBE)"}, "reaction_energy_eV": {"rev-vdW-DF2": -0.22, "r²SCAN+rVV10": -0.26, "optB88-vdW": -0.25, "RPBE": -0.47, "range": "0.25 eV, 83% of their mean size (0.04 eV without RPBE)", "signs": "agree"}, "rates": {"about": "By transition-state theory, at kT/h over the highest in free energy of the top and the two sides, with no tunnelling, diffusion or count of equivalent paths. Where two fragments meet, a constant is per site, and is to be multiplied by both coverages. The adsorbate's atoms vibrate harmonically on a rigid slab, with imaginary modes and those under 50 cm⁻¹ raised to that, which understates the entropy of what is loosely bound.", "°C": [200, 300, 400], "forward": {"rev-vdW-DF2_zero_point_change_to_the_top_eV": 0.0, "rev-vdW-DF2_prefactor_over_the_top_at_300_°C_per_s": "3.1e+12", "log10_rate_constant_per_s": {"rev-vdW-DF2": [8.6, 9.3, 9.8], "r²SCAN+rVV10": [7.8, 8.7, 9.3], "optB88-vdW": [9.2, 9.8, 10.2], "RPBE": [11.3, 11.5, 11.7], "range": [3.5, 2.8, 2.4], "range_without_RPBE": [1.4, 1.1, 0.9]}}, "backward": {"rev-vdW-DF2_zero_point_change_to_the_top_eV": -0.02, "rev-vdW-DF2_prefactor_over_the_top_at_300_°C_per_s": "2.4e+12", "log10_rate_constant_per_s": {"rev-vdW-DF2": [6.4, 7.5, 8.2], "r²SCAN+rVV10": [5.3, 6.5, 7.4], "optB88-vdW": [6.7, 7.7, 8.4], "RPBE": [6.4, 7.5, 8.2], "range": [1.4, 1.2, 1.0], "range_without_RPBE": [1.4, 1.2, 1.0]}}}, "in_rev-vdW-DF2": {"apart": {"RuO(dmpd)*": "Ru to 4 Ru; C to 3 Ru; C to 1 Ru (×2); C to 2 Ru; O to 1 Ru", "Ru(dmpd)*": "Ru to 4 Ru; C to 1 Ru; C to 3 Ru", "O*": "O to 3 Ru"}, "along_the_path": {"before": {"eV_against_the_top_on_the_structures_mesh": -0.1, "parting_Ru1–O20_Å": 2.03, "bonded": "Ru to 3 Ru; C to 1 Ru; C to 3 Ru; O to 2 Ru"}, "top": {"eV_against_the_top_on_the_structures_mesh": 0.0, "parting_Ru1–O20_Å": 2.49, "bonded": "Ru to 3 Ru; C to 1 Ru; C to 3 Ru; O to 3 Ru"}, "after": {"eV_against_the_top_on_the_structures_mesh": -0.27, "parting_Ru1–O20_Å": 3.34, "bonded": "Ru to 4 Ru; C to 1 Ru; C to 2 Ru; H to 1 Ru; O to 3 Ru"}}, "at_the_top": {"bonds_to_the_slab_Å": {"Ru1–Ru(s)": [2.42, 2.55, 2.63], "C12–Ru(s)": [2.19], "C13–Ru(s)": [2.19, 2.39, 2.4], "O20–Ru(s)": [2.01, 2.04, 2.14]}, "own_bonds_Å": {"Ru1–C2": 2.15, "Ru1–C5": 2.18, "C2–C5": 1.42, "C5–C6": 1.5, "Ru1–C10": 2.21, "C5–C10": 1.44, "C10–C12": 1.49, "C12–C13": 1.47, "C12–C16": 1.52}, "bader_charge_e": -0.99, "bader_charges_e": {"Ru1": 0.36, "C2": -0.17, "C5": -0.06, "C6": 0.03, "C10": -0.11, "C12": -0.07, "C13": -0.28, "C16": 0.02, "O20": -0.9}, "work_function_eV": {"clean": 5.3, "with_it": 4.16}, "d_band_centre_of_the_bonded_atoms_when_clean_eV": -1.46, "largest_move_of_a_slab_atom_Å": 0.12, "wavenumbers_cm-1": "19i 58 88 101 137 158 177 197 205 220 267 272 307 335 341 355 390 424 453 472 496 538 574 664 697 736 813 849 860 940 980 984 999 1004 1054 1066 1155 1225 1254 1278 1323 1347 1356 1383 1404 1423 1430 1439 1452 2572 2633 2861 2911 2914 2955 2968 2991 3008 3035 3093", "structure_Å": "Ru1 0.00 0.00 1.96; C2 -0.17 0.24 4.09; H3 -1.13 0.55 4.50; H4 0.20 -0.74 4.44; C5 0.74 1.22 3.61; C6 0.37 2.68 3.67; H7 0.90 3.18 4.49; H8 -0.71 2.78 3.86; H9 0.59 3.21 2.74; C10 1.88 0.66 2.92; H11 2.20 -0.33 3.29; C12 2.99 1.43 2.29; C13 4.11 0.64 1.76; H14 4.12 -0.46 2.05; H15 5.12 1.08 2.02; C16 3.39 2.74 2.95; H17 4.33 3.12 2.49; H18 3.60 2.58 4.02; H19 2.64 3.53 2.86; O20 -2.41 -0.17 1.34; Ru(s) -1.21 -1.05 -0.02; Ru(s) 1.51 -1.02 0.05; Ru(s) 0.17 1.47 0.04; Ru(s) 2.90 1.39 0.10; Ru(s) 4.22 -1.00 0.02; Ru(s) 5.56 1.38 0.01; Ru(s) -3.90 -1.01 0.06; Ru(s) -2.55 1.43 0.08"}}, "run_times": ["a search for a fragment's poses with the learned potential PET-MAD (84 atoms): 285 s on 16 vCPUs (AMD EPYC).", "a search for a step's saddles with the learned potential PET-MAD, 2 runs (84 atoms): 572 to 930 s each on 16 vCPUs (AMD EPYC).", "rev-vdW-DF2 search for a saddle and its ends in our DFT code, with the learned potential PET-MAD choosing the steps, 4 runs (84 atoms): 439 to 2,223 s each on 16 vCPUs (AMD EPYC, Intel Xeon).", "rev-vdW-DF2 relaxation of a slab in our DFT code (64 atoms): 29 s on 16 vCPUs (AMD EPYC).", "rev-vdW-DF2 single point on a slab in our DFT code, with a search for lower electronic states, 3 runs (64 to 84 atoms): 18 to 331 s each on 16 vCPUs (AMD EPYC).", "r²SCAN+rVV10 single point on a slab in our DFT code, with a search for lower electronic states, 2 runs (64 to 84 atoms): 115 to 191 s each on 16 vCPUs (AMD EPYC).", "optB88-vdW single point on a slab in our DFT code, with a search for lower electronic states, 2 runs (64 to 84 atoms): 35 to 49 s each on 16 vCPUs (AMD EPYC).", "RPBE single point on a slab in our DFT code, with a search for lower electronic states, 2 runs (64 to 84 atoms): 31 to 46 s each on 16 vCPUs (AMD EPYC).", "searches for saddles and their ends with a learned potential, and not DFT (84 atoms): 24 s on one shared H100.", "rev-vdW-DF2 force constants of an adsorbate by finite differences in our DFT code, 4 runs (84 atoms): 418 to 528 s each on 16 vCPUs (AMD EPYC)."]}